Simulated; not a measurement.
{"guest": "P", "face": "Pt(111)", "about": "P on the face and between the atoms under it. That bears on whether it gathers at the face of a growing film of Pt, or is buried in it.", "coverage": "1 P atom in the cell, or 2.1 on each nm²", "method": "Plane-wave PAW DFT in VASP 6.6.1, with its usual datasets at 450 eV. rev-vdW-DF2 made the structures, from the proposals of the learned potential PET-MAD. RPBE, BEEF-vdW and r²SCAN+rVV10 are single points on those, with all lengths scaled to each one's own lattice. The face is an ideal one, in a small cell with no other defect, and energies are electronic unless they say otherwise. The slab is Pt42, 11.4 Å thick with its lowest 14 atoms held, in a cell of 0.47 nm² by 24.9 Å. Its k-mesh is 3×3 for structures and 5×5 for energies, which are extrapolated from a Gaussian smearing of 0.2 eV, and have a dipole correction. The slab's runs have no spin, and each state was tested for a magnet from one start in rev-vdW-DF2. Against rev-vdW-DF2's, lengths are +1.0% in RPBE, +1.1% in BEEF-vdW, -0.4% in r²SCAN+rVV10. A depth is measured from the surface that a ball of radius 4 Å traces as it rolls over the film's nuclei. An atom is on the face where that is negative, shallow down to 2.15 Å, and deep from there to 4.3 Å.", "search": "PET-MAD relaxed 55 starts of the atom, on the face and under it, and found 5 minima that leave the other atoms on their sites. DFT relaxed the lowest few of each zone. A zone's state is the lowest that ended there. Any structure in which whole planes of the film had slid was set aside, even if lower, since these values are for the unfaulted film. PET-MAD then tried 21 bands between near minima, and 48 pushes of the atom. A top is the highest saddle that DFT converged on the lowest route that was found between two states, and was followed down on both sides. A route may begin at any site on the face whose depth is less than −0.8 Å, since moves along the face are taken to be easier. A lower state or route may exist, and a hop this near the face needn't have the bulk's barrier. Last, as a test, each buried state with a film atom over 0.6 Å off its clean site was shaken at random, by about 0.08 Å an atom, and relaxed again. One such shake can miss an unstable state.", "known_errors": ["Our check against measurements, mostly quoted ones, had only lone atoms in pure metals, with no halogen and only two on a lattice site. It added the interstitials' zero-point energies. For the deepest H's energy against the enthalpy of solution in the bulk, in 14 cases (H), rev-vdW-DF2 was off by a mean 0.11 eV (24% of their mean size), and by 21% in the changes between them, which met our mark. The first figure is 42% in RPBE, 52% in BEEF-vdW and 23% in r²SCAN+rVV10. For the face's state against the deepest, beside the enthalpy of segregation, in 15 cases (C, S, Si and H), rev-vdW-DF2 was off by a mean 0.29 eV (23% of their mean size), and by 56% in the changes between them, which missed our mark. The first figure is 25% in RPBE, 25% in BEEF-vdW and 30% in r²SCAN+rVV10. Those on a lattice site were off by 0.70 eV (50%) and 0.75 eV (79%), against measurements that we had marked beforehand as weak.", "For the barriers against measured ones, most of which are of diffusion in the bulk and were set beside the inner hop's, in 15 cases (C, H, N and O), rev-vdW-DF2 was off by a mean 0.24 eV (18% of their mean size), and by 34% in the changes between them, which missed our mark. The first figure is 17% in RPBE, 19% in BEEF-vdW and 19% in r²SCAN+rVV10.", "In random samples, the differences between a case's states and tops moved by a mean 0.01 eV (1% of their mean size) and at most 0.10 eV, in 174 cases, with two more k-points each way in rev-vdW-DF2. Lone atoms' formation energies then moved by a mean 0.01 eV (1% of their mean size) and at most 0.14 eV, in 171 cases. The Bader charges' grid wasn't tested.", "Our DFT code, a second code with its own datasets, differed on the energies between states and tops by a mean 0.02 eV (1% of their mean size) and at most 0.14 eV, in 122 cases, and in r²SCAN+rVV10 by a mean 0.02 eV (1% of their mean size) and at most 0.15 eV, in 122 cases. It didn't repeat the formation energies.", "On lattice sites, a larger slab moved those differences in rev-vdW-DF2 by a mean 0.11 eV (13% of their mean size) and at most 0.53 eV, in 18 cases, and the formation energies by a mean 0.09 eV (5% of their mean size) and at most 0.59 eV, in 20 cases.", "Between the atoms, a larger slab moved those differences in rev-vdW-DF2 by a mean 0.08 eV (4% of their mean size) and at most 0.37 eV, in 9 cases, and the formation energies by a mean 0.05 eV (4% of their mean size) and at most 0.20 eV, in 9 cases.", "With three times the starts, on the same potential, 1 of 119 states and 1 of 15 tops were new or over 0.05 eV lower."], "states": {"on the face": {"formation_energy_eV": {"from": "PH3 less 3/2 H2, in the gas", "rev-vdW-DF2": -2.43, "RPBE": -1.97, "BEEF-vdW": -2.21, "r²SCAN+rVV10": -2.49, "range": "0.52 eV, 23% of their mean size", "signs": "agree"}, "in_rev-vdW-DF2": {"depth_Å": -1.86, "height_over_the_clean_face's_outermost_atoms_Å": 1.63, "nearest_neighbours_Å": {"Pt": [2.27, 2.27, 2.27]}, "bader_charge_e": 0.49, "largest_move_of_a_film_atom_Å": 0.12, "strain_energy_of_the_film_without_its_guests_on_the_structures_mesh_eV": 0.16, "wavenumbers_cm-1": "256 260 370", "it_and_its_neighbours_Å": "P 0.00 0.00 1.63; Pt 1.10 1.26 0.10; Pt 0.54 -1.58 0.10; Pt -1.64 0.32 0.10"}}, "shallow": {"formation_energy_eV": {"from": "PH3 less 3/2 H2, in the gas", "rev-vdW-DF2": -1.32, "RPBE": -1.1, "BEEF-vdW": -1.44, "r²SCAN+rVV10": -1.48, "range": "0.38 eV, 28% of their mean size", "signs": "agree"}, "energy_over_that_on_the_face_eV": {"rev-vdW-DF2": 1.12, "RPBE": 0.86, "BEEF-vdW": 0.77, "r²SCAN+rVV10": 1.01, "range": "0.35 eV, 37% of their mean size", "signs": "agree"}, "in_rev-vdW-DF2": {"depth_Å": 0.89, "height_over_the_clean_face's_outermost_atoms_Å": -0.68, "nearest_neighbours_Å": {"Pt": [2.22, 2.22, 2.22, 2.3, 2.3, 2.31]}, "bader_charge_e": 0.86, "largest_move_of_a_film_atom_Å": 0.65, "strain_energy_of_the_film_without_its_guests_on_the_structures_mesh_eV": 2.19, "wavenumbers_cm-1": "357 358 433", "it_and_its_neighbours_Å": "P 0.00 0.00 -0.68; Pt -1.76 0.34 0.62; Pt 0.61 -1.70 0.61; Pt 1.19 1.37 0.60; Pt -1.09 -1.26 -2.27; Pt -0.54 1.58 -2.27; Pt 1.64 -0.32 -2.27"}}, "deep": {"formation_energy_eV": {"from": "PH3 less 3/2 H2, in the gas", "rev-vdW-DF2": 0.12, "RPBE": 0.26, "BEEF-vdW": -0.08, "r²SCAN+rVV10": 0.05, "range": "0.34 eV, 267% of their mean size", "signs": "differ"}, "energy_over_that_on_the_face_eV": {"rev-vdW-DF2": 2.55, "RPBE": 2.23, "BEEF-vdW": 2.13, "r²SCAN+rVV10": 2.54, "range": "0.42 eV, 18% of their mean size", "signs": "agree"}, "in_rev-vdW-DF2": {"depth_Å": 2.87, "height_over_the_clean_face's_outermost_atoms_Å": -2.78, "nearest_neighbours_Å": {"Pt": [2.18, 2.25, 2.28, 2.33, 2.37]}, "bader_charge_e": 0.67, "largest_move_of_a_film_atom_Å": 1.39, "strain_energy_of_the_film_without_its_guests_on_the_structures_mesh_eV": 2.72, "wavenumbers_cm-1": "263 309 467", "it_and_its_neighbours_Å": "P 0.00 0.00 -2.78; Pt -1.30 -0.25 -1.05; Pt 0.28 1.29 -4.60; Pt 1.95 0.99 -2.13; Pt -0.27 -1.52 -4.52; Pt 1.36 -1.84 -2.21"}}}, "barriers": {"rates": "By transition-state theory for one atom, at kT/h over the highest in free energy of the top and the two states, with no tunnelling or count of equivalent paths. Only that atom vibrates, harmonically and as in rev-vdW-DF2, with modes under 50 cm⁻¹ raised to that. At a top it has the two modes across its own motion.", "°C": [200, 300, 400], "from the face to the shallow state": {"route": "PET-MAD's route has 3 saddles, of which DFT tried the highest 3. DFT tried the tops of 2 routes.", "inward": {"barrier_eV": {"rev-vdW-DF2": 1.54, "RPBE": 1.29, "BEEF-vdW": 1.34, "r²SCAN+rVV10": 1.47, "range": "0.25 eV, 18% of their mean size"}, "rev-vdW-DF2_zero_point_change_to_the_top_eV": 0.0, "rev-vdW-DF2_prefactor_at_300_°C_per_s": "3.9e+12", "log10_rate_constant_per_s": {"rev-vdW-DF2": [-3.8, -0.9, 1.1], "RPBE": [-1.2, 1.2, 2.9], "BEEF-vdW": [-1.7, 0.8, 2.6], "r²SCAN+rVV10": [-3.1, -0.3, 1.6], "range": [2.6, 2.1, 1.8]}}, "outward": {"barrier_eV": {"rev-vdW-DF2": 0.42, "RPBE": 0.43, "BEEF-vdW": 0.57, "r²SCAN+rVV10": 0.46, "range": "0.15 eV, 32% of their mean size"}, "rev-vdW-DF2_zero_point_change_to_the_top_eV": -0.02, "rev-vdW-DF2_prefactor_at_300_°C_per_s": "6.6e+12", "log10_rate_constant_per_s": {"rev-vdW-DF2": [8.5, 9.3, 9.8], "RPBE": [8.4, 9.2, 9.8], "BEEF-vdW": [6.9, 7.9, 8.7], "r²SCAN+rVV10": [8.1, 9.0, 9.6], "range": [1.6, 1.4, 1.1]}}, "top_in_rev-vdW-DF2": {"depth_Å": -0.79, "height_over_the_clean_face's_outermost_atoms_Å": 0.68, "nearest_neighbours_Å": {"Pt": [2.13, 2.18, 2.21]}, "bader_charge_e": 0.65, "largest_move_of_a_film_atom_Å": 1.41, "strain_energy_of_the_film_without_its_guests_on_the_structures_mesh_eV": 2.48, "wavenumbers_cm-1": "360 493", "it_and_its_neighbours_Å": "P 0.00 0.00 0.68; Pt -1.05 -1.77 1.24; Pt -0.47 2.05 0.08; Pt 2.09 -0.28 0.01"}, "minima_on_its_two_sides_in_rev-vdW-DF2": {"outer": {"is": "on the face", "depth_Å": -1.86, "eV_against_the_top_on_the_structures_mesh": -1.52}, "inner": {"is": "on the face", "depth_Å": -0.08, "eV_against_the_top_on_the_structures_mesh": -0.18}}}, "from the shallow state to the deep state": "Unknown, which doesn't show that it's high. The search hadn't ended after 170 DFT calculations."}, "doubts": ["Some of these results are doubtful; see the notes after them."], "notes_on_the_results": {"doubts": ["The deep state has a whole plane of the film shifted sideways by 0.4 Å, so its energy may depend on the slab's size."]}, "run_times": ["rev-vdW-DF2 single points on a crystal at several volumes in VASP (1 atoms): 353 s on 16 vCPUs (Intel Xeon).", "RPBE single points on a crystal at several volumes in VASP (1 atoms): 21 s on 16 vCPUs (AMD EPYC).", "BEEF-vdW single points on a crystal at several volumes in VASP (1 atoms): 467 s on 16 vCPUs (AMD EPYC).", "r²SCAN+rVV10 single points on a crystal at several volumes in VASP (1 atoms): 132 s on 16 vCPUs (AMD EPYC).", "a search with the learned potential PET-MAD, 7 runs (42 to 43 atoms): 2 to 1,350 s each on 16 vCPUs (AMD EPYC, Intel Xeon).", "rev-vdW-DF2 relaxation of a slab in VASP, with the learned potential PET-MAD choosing the steps, 9 runs (42 to 43 atoms): 192 to 464 s each on 16 vCPUs (AMD EPYC, Intel Xeon).", "rev-vdW-DF2 single point on a slab in VASP, with Bader's charges by critic2, 9 runs (42 to 43 atoms): 292 to 466 s each on 16 vCPUs (AMD EPYC, Intel Xeon).", "RPBE, BEEF-vdW and r²SCAN+rVV10 single points on a slab in VASP, 8 runs (42 to 43 atoms): 1,446 to 3,480 s each on 16 vCPUs (AMD EPYC, Intel Xeon).", "rev-vdW-DF2 test for spin in VASP (42 atoms): 726 s on 16 vCPUs (Intel Xeon).", "rev-vdW-DF2 test for spin, force constants of a guest, and single point without it in VASP, 7 runs (43 atoms): 1,984 to 7,113 s each on 16 vCPUs (AMD EPYC, Intel Xeon).", "rev-vdW-DF2 search for a saddle in VASP, with the learned potential PET-MAD choosing the steps, 8 runs (43 atoms): 600 to 1,234 s each on 16 vCPUs (AMD EPYC, Intel Xeon).", "rev-vdW-DF2 band between two minima in VASP, with the learned potential PET-MAD choosing the steps, 5 runs (43 atoms): 2,815 to 15,330 s each on 32 vCPUs (AMD EPYC, Intel Xeon).", "rev-vdW-DF2 relaxations from a saddle's two sides in VASP, with the learned potential PET-MAD choosing the steps, 2 runs (43 atoms): 1,509 to 1,658 s each on 16 vCPUs (AMD EPYC, Intel Xeon).", "rev-vdW-DF2 relaxation of a molecule, and its single points in four functionals, in VASP, 2 runs (2 to 4 atoms): 132 to 197 s each on 16 vCPUs (AMD EPYC)."]}